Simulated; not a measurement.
{"formula": "YVO4", "space_group": "I4_1/amd", "property": "vacancy", "of": {"defect": "Y vacancy", "charge": 0}, "method": {"name": "r²SCAN supercell, relaxed in a fixed cell", "program": "dft", "known_error": "In 25 pure metals the vacancy's energy was 0.3 eV from the measured one on average and up to 1.1 eV off, and five vacancies other than O's in compounds with a gap were 0.2 to 1.1 eV too low; no alloy or metallic compound was checked, and of magnetic compounds only two oxides, whose O vacancies were 0.3 and 0.9 eV too high."}, "notes": ["Those differ slightly, which adds to the error of any difference between the runs, and can by itself fail a check.", "It is in a supercell of 72 atoms that repeats every 10.1 Å.", "In the compound the chemical potential of Y is at most its element's, and wherever it is lower, the vacancy costs less by as much.", "Only the neutral defect was calculated, though in a crystal with a gap a charged one may cost less.", "The remaining notes are on the crystal's structure and ground state.", "In our tests on thirteen oxides of pentavalent V, the gap in r²SCAN was from 13% narrower than the measured one to 30% wider, and more often wider."], "caution": "Some of these results are doubtful; see the notes after them.", "structure": {"origin_choice": 2, "cell": {"a": 7.129, "c": 6.284}, "sites": [["Y", "4a", 0, 0.75, 0.125], ["V", "4b", 0, 0.25, 0.375], ["O", "16h", 0, 0.066, 0.2014]], "relaxed_in": "r²SCAN", "starting_structure": "a measured one from the Crystallography Open Database"}, "values": {"formation_energy_with_its_atom_put_in_its_element_eV": 16.15, "the_same_with_no_atom_moved_eV": 17.4, "element_as": "hcp Y (space group P6_3/mmc, ferromagnetic in r²SCAN, unlike the real metal; the moments lower that metal by about 40 meV per Y atom)", "change_of_net_moment_muB": 1.0}, "ground_state": {"method": "r²SCAN", "program": "dft", "energy_above_hull_meV_per_atom": 0, "magnetic_order": "none"}, "notes_on_the_results": {"notes": ["Relaxing moves the nearest atoms: 8 O by between 0.26 Å inwards and 0.35 Å outwards. That counts only the distance from the site, and the whole move is up to 0.98 Å. The distances that shorten by 0.4 Å or more, to under 3.6 Å, are 1 O–O from 3.04 to 1.43 Å, 1 O–V from 3.49 to 2.63 Å, 1 O–V from 3.83 to 2.85 Å, 1 O–Y from 4.36 to 3.52 Å, 2 O–O from 3.62 to 3.13 Å and 1 O–O from 3.87 to 3.28 Å.", "The crystal's gap in r²SCAN is 3.34 eV, and the vacancy leaves 1.0 empty states in it, about 0.6 eV above the valence band. Further empty levels lie down to about 0.3 eV under the conduction band, and its filled levels lie up to about 0.1 eV above the valence band.", "Many real oxides, nitrides and halides trap a hole on one or two anions beside a cation's vacancy, and a functional without exact exchange tends to spread it. So such a vacancy's empty levels may lie much deeper in the gap, and nothing here shows that it is a shallow acceptor.", "A learned potential (PET-OMat) gave DFT its first guess. It also pushed the atoms around this vacancy to look for other minima, and the lowest that it reached in that way led DFT to the form that counts. Such a search can miss a still lower one. Four further starting structures for DFT had a new bond between two of the vacancy's anions. Those gave no clearly lower form. Also relaxed: the same site from a starting structure with bonded anions, 0.43 eV higher (its largest move is O's 1.71 Å, its shortest new contact is O–O at 1.32 Å and its highest filled level lies about 0.4 eV above the valence band); the same site from the undistorted crystal, 0.82 eV higher (its largest move is O's 0.14 Å).", "The remaining notes are on the crystal's structure and ground state.", "Only estimates put some other structures of this formula higher, so one may still be lower. They rest on stored DFT results in the DFT code's r²SCAN and the DFT code's r²SCAN+rVV10, shifted by a fit to the scale of the DFT code's r²SCAN. Only the shift depends on structures that a learned potential relaxed."]}, "run_times": {"this_property": ["The learned potential PET-OMat, relaxations of a supercell with a vacancy (71 atoms, 1 defect position): 2.1 min on 16 vCPUs (AMD EPYC).", "r²SCAN relaxation in a fixed cell, 13 runs (9 k-points): from 33 s (71 atoms, 8 steps) to 3.3 min (71 atoms, spin-polarised, 14 steps) on 16 vCPUs (AMD EPYC), summing to 23 min.", "r²SCAN single point, 15 runs (71 atoms, spin-polarised): from 24 s (9 k-points) to 2.3 min (24 k-points) on 16 vCPUs, summing to 13 min.", "r²SCAN single point, 2 runs (12 atoms): 8 s (144 k-points) and 10 s (54 k-points) on 4 vCPUs (Intel Xeon).", "r²SCAN single point, 2 runs (71 atoms, 9 k-points, spin-polarised): 96 s to 2.6 min each on 16 vCPUs (AMD EPYC).", "Together these used 11 vCPU-hours.", "Its runs, timed or not, include those on the perfect crystal, but not any shared ones behind its element's energy."]}}